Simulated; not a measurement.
{"formula": "ZnP4", "space_group": "P2_1/c", "property": "band gap under pressure", "method": {"name": "r²SCAN, from cells of slightly less and more volume with the shape and atoms relaxed, at 0 K", "program": "dft", "known_error": "In our tests of r²SCAN on nine mostly stiff crystals without moments, the gap's dE/d ln V was on average 1.0 eV from the measured one and its dE/dP 7 meV per GPa, though a soft crystal's error per GPa can be many times that."}, "caution": "The crystal's structure or ground state is in some doubt; see the notes after the results.", "values": {"gap_slope_with_pressure_meV_per_GPa": -107, "gap_slope_with_log_volume_eV": 7.1, "least_direct_gap_slope_with_log_volume_eV": 6.83, "hydrostatic_bulk_modulus_GPa": 66.4}, "structure": {"cell": {"a": 5.027, "b": 5.023, "c": 7.404, "beta": 100.59}, "sites": [["Zn", "2a", 0, 0, 0], ["P", "4e", 0.2398, 0.2088, 0.7466], ["P", "4e", 0.3947, 0.6141, 0.0965]], "relaxed_in": "r²SCAN", "starting_structure": "a calculated one from the Alexandria database"}, "ground_state": {"method": "r²SCAN", "program": "dft", "energy_above_hull_meV_per_atom": 57, "band_gap_eV": 0.29, "magnetic_order": "none"}, "notes_on_the_results": {"notes": ["With 1% less and more volume (steps of 0.01 in ln V), and the shape and atoms relaxed, the pressure changes by +0.68 and −0.64 GPa, which is a bulk modulus of 66.4 GPa. Each 1% of volume changes a by 0.36%, b by 0.32% and c by 0.35%, and the angles too.", "The r²SCAN gap changes by −70 meV when squeezed and by +72 meV when stretched, so dE/d ln V is 7.10 eV and dE/dP is −106.9 meV per GPa.", "The least direct gap changes by −67 meV when squeezed and by +70 meV when stretched, so its dE/d ln V is 6.83 eV and its dE/dP is −103.0 meV per GPa.", "The remaining notes are on the crystal's structure and ground state.", "In r²SCAN, a gap as narrow as this crystal's is often half the real one, or less."]}, "run_times": {"this_property": ["r²SCAN relaxation in a fixed cell, 7 runs (10 atoms, 224 k-points): from 7 s (2 steps) to 11 s (4 steps) on 16 vCPUs (AMD EPYC), summing to 66 s.", "r²SCAN single point with band energies, 3 runs (10 atoms, 120 k-points, bands at 218 k-points): 8 to 10 s each on 16 vCPUs (AMD EPYC), summing to 27 s.", "Together these used 25 vCPU-minutes."]}}